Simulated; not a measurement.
{"formula": "SrPd3O4", "space_group": "Pm-3n", "property": "band gap", "method": {"name": "HSE06, without phonons or spin–orbit coupling, but for the values that name the coupling", "program": "dft", "known_error": "We have no test on such crystals, and in our tests on nine compounds of Pd, Pt or Ir without moments, none an oxide, fluoride or chloride, HSE06 missed the measured gap by 0.3 eV on average, either way."}, "notes": ["The change that spin–orbit coupling makes to the gap is from HSE06 made self-consistent with it."], "caution": "Some of these results are doubtful; see the notes after them.", "structure": {"cell": {"a": 5.844}, "sites": [["Sr", "2a", 0, 0, 0], ["Pd", "6c", 0.25, 0, 0.5], ["O", "8e", 0.25, 0.25, 0.25]], "relaxed_in": "r²SCAN", "starting_structure": "a measured one from the Crystallography Open Database"}, "values": {"band_gap_eV": 0.31, "gap_type": "direct", "valence_top_at": "Γ", "conduction_bottom_at": "Γ", "least_direct_gap_eV": 0.31, "band_gap_with_spin_orbit_eV": 0.23, "least_direct_gap_with_spin_orbit_eV": 0.23}, "measured": ["Measured: band gap 0.22 eV (cubic NaPt3O4-type, ceramic, transport measurements)."], "ground_state": {"method": "r²SCAN", "program": "dft", "energy_above_hull_meV_per_atom": 0, "band_gap_eV": 0.0, "magnetic_order": "none"}, "notes_on_the_results": {"notes": ["In so narrow a gap the coupling may have inverted the bands, which this calculation doesn't check.", "The remaining notes are on the crystal's structure and ground state.", "The ground state's bands, in r²SCAN, touch or overlap only slightly, and that functional can close a real gap."]}, "run_times": {"this_property": ["HSE06 single point with band energies, 3 runs (16 atoms, 5×5×5 k-mesh): from 32 s (bands at 5 k-points) to 51 s (bands at 3 k-points) on 16 vCPUs (AMD EPYC), summing to 2.1 min.", "HSE06 single point (16 atoms, 5×5×5 k-mesh): 29 s on 16 vCPUs (AMD EPYC).", "r²SCAN+SOC single point with band energies (16 atoms, 128 k-points, with a search for the band edges over many further k-points): 16 s on 16 vCPUs (AMD EPYC).", "HSE06+SOC single point with band energies, 3 runs (16 atoms, 5×5×5 k-mesh): from 3.1 min to 4.8 min (both of those: bands at 3 k-points) on 32 vCPUs (AMD EPYC), summing to 12 min.", "Together these used 7.1 vCPU-hours."]}}